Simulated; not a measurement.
{"formula": "Ta6PtGa", "space_group": "Pm-3", "property": "Bader charges", "method": {"name": "r²SCAN, with Bader's analysis of the density", "program": "our DFT code", "known_error": "In our tests on over 100 crystals, our DFT code's and VASP's mean charges of an element differed by 0.01 e in the median, and by about 0.3 e at most, in perchlorates, where our DFT code's match a calculation with all the electrons."}, "notes": ["A Bader charge is not an oxidation state: in a salt it's usually smaller, and in an alloy it also counts how the atoms share the space.", "Our own script averages the atoms' charges, and gives any maximum of the density on a bond between two like atoms of a non-metal or metalloid to those atoms.", "Electrons between the atoms, as in an electride, count as an atom's unless the density has a maximum there.", "The values leave out spin–orbit coupling."], "values": {"mean_charges_e": {"Ta": 0.5, "Pt": -2.17, "Ga": -0.81}, "mean_basin_volumes_Å3": {"Ta": 16.3, "Pt": 22.7, "Ga": 16.9}}, "structure": {"cell": {"a": 5.163}, "sites": [["Ta", "6f", 0.2483, 0, 0.5], ["Pt", "1a", 0, 0, 0], ["Ga", "1b", 0.5, 0.5, 0.5]], "relaxed_in": "r²SCAN", "starting_structure": "a calculated one, made by putting other elements into a structure from the Materials Project or the Crystallography Open Database and relaxing it with the learned potential PET-OMat"}, "ground_state": {"method": "r²SCAN", "program": "our DFT code", "energy_above_hull_meV_per_atom": 67, "magnetic_order": "none"}, "run_times": {"this_property": ["Our DFT code, r²SCAN single point with Bader charges (8 atoms, 686 k-points): 21 s on 4 vCPUs (AMD EPYC)."]}}